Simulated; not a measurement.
{"material": "amorphous Ge₂₅Ga₈Te₆₇", "nominal_atomic_percent": {"Ga": 8.0, "Ge": 25.0, "Te": 67.0}, "how_its_cells_were_made": "A learned potential (a NEP) cooled 6 melts of about 100 atoms (starting temperature 1200 K) at 0.7 K/ps, under 0.3 GPa, and another, PET-MAD, annealed them. VASP, in r²SCAN+rVV10 without spin, then relaxed each glass's atoms and volume at 0 K. The melts were cooled under a load, which was chosen to bring six trial glasses near their measured densities. So fast a quench leaves more disorder than a real glass has, and the composition may really crystallise or unmix.", "cell": "Number 2 of 6. One cell's values scatter about the glass's.", "atoms_in_the_cell": {"Ga": 8, "Ge": 25, "Te": 67}, "structure": {"method": "A learned potential's quench, last relaxed in r²SCAN+rVV10 by our DFT code.", "cubic_cell_side_angstrom": 14.944, "positions_angstrom": {"Ga": [[4.01, 0.05, 5.13], [1.41, 13.55, 2.8], [10.4, 4.7, 8.76], [6.94, 8.82, 14.18], [2.13, 11.93, 6.33], [4.06, 14.58, 12.31], [10.44, 3.22, 12.49], [10.15, 12.88, 6.65]], "Ge": [[1.21, 9.26, 3.65], [11.55, 4.17, 1.35], [3.61, 7.7, 11.59], [0.49, 2.8, 3.1], [8.15, 6.39, 11.57], [9.87, 14.35, 10.15], [14.06, 6.44, 2.98], [6.9, 3.8, 5.81], [8.14, 10.96, 9.06], [9.81, 3.15, 4.29], [3.6, 3.49, 6.92], [2.96, 2.33, 14.52], [0.51, 8.58, 7.29], [13.47, 3.83, 6.34], [7.33, 9.95, 6.03], [14.69, 0.5, 6.94], [12.61, 10.91, 10.68], [10.54, 6.91, 12.6], [0.48, 6.78, 12.93], [11.98, 0.9, 9.45], [9.17, 10.1, 11.38], [1.21, 0.59, 14.3], [8.63, 11.94, 3.05], [7.21, 8.57, 2.44], [2.74, 4.11, 12.74]], "Te": [[8.06, 5.88, 8.98], [0.76, 10.93, 8.36], [9.46, 9.43, 14.05], [2.88, 6.45, 14.03], [10.98, 1.69, 2.19], [14.49, 1.23, 12.3], [12.33, 13.54, 7.94], [1.54, 14.19, 9.21], [9.7, 4.81, 14.5], [6.64, 4.48, 12.81], [11.42, 1.05, 13.5], [2.96, 1.21, 10.48], [5.88, 10.53, 1.05], [12.86, 1.68, 5.01], [14.03, 7.19, 9.02], [6.59, 1.54, 2.4], [3.2, 9.83, 13.23], [5.69, 12.8, 11.26], [2.91, 3.56, 1.82], [13.72, 10.27, 13.26], [5.6, 2.3, 8.06], [0.68, 8.59, 11.03], [0.39, 5.1, 4.99], [6.42, 6.77, 0.75], [1.79, 7.1, 2.45], [8.24, 2.74, 10.82], [11.82, 4.86, 10.98], [5.25, 1.25, 13.99], [7.93, 0.19, 11.89], [13.99, 8.92, 5.11], [6.47, 1.15, 5.29], [2.24, 5.05, 8.56], [9.85, 2.16, 8.18], [0.31, 4.43, 11.82], [14.28, 13.74, 11.11], [2.26, 13.29, 13.73], [9.84, 10.19, 7.01], [11.03, 8.68, 10.18], [7.63, 12.79, 0.78], [10.46, 13.46, 4.1], [5.93, 9.82, 8.19], [9.67, 9.51, 2.59], [6.7, 7.73, 4.82], [2.02, 1.75, 5.62], [3.27, 9.95, 5.03], [10.55, 12.35, 11.82], [4.56, 4.81, 4.94], [8.06, 13.51, 8.21], [2.89, 7.45, 7.05], [14.74, 0.27, 1.49], [6.42, 8.44, 11.64], [13.16, 11.61, 2.42], [3.93, 14.01, 2.73], [0.86, 11.08, 1.67], [13.48, 7.58, 14.49], [9.08, 0.93, 0.22], [4.12, 13.38, 7.19], [3.52, 11.12, 10.81], [11.02, 5.51, 3.5], [14.19, 2.77, 8.61], [12.2, 12.07, 14.82], [14.14, 4.44, 0.93], [0.18, 13.1, 5.05], [11.8, 5.82, 6.86], [4.51, 4.61, 10.8], [7.69, 4.0, 2.85], [6.55, 12.0, 4.65]]}}, "density": {"method": "The volume that VASP's r²SCAN+rVV10 gave after the learned potential's quench.", "known_error": "It was about 4% under the measured density in 32 chalcogenide glasses and films.", "g_per_cm3": 5.44}, "thermal_conductivity": {"method": "Calculated by the harmonic theory of Allen and Feldman, in r²SCAN+rVV10 without spin, by our plane-wave PAW DFT code. That relaxed the cell's atoms again at its volume, to 0.003 eV/Å, and found its force constants by perturbation theory, at 420 eV and Γ. They were interpolated to 4×4×4 wavevectors. The long-ranged forces of the Born charges are left out in this cell, where the filled and empty levels at that k-point, which may be a defect's, lie within 0.5 eV, and the levels there are smeared by 0.05 eV. A mode's diffusivity sums its couplings to the others by the heat flux, and we gave that sum's delta function a Gaussian's standard deviation of 0.29 meV, which is four spacings of the lower half of the modes. The modes have Bose–Einstein statistics, and the structure is frozen at every temperature. Anharmonicity, the long free paths of sound waves, any electrons' heat and a film's interfaces are left out.", "known_error": "It usually reads low, and it failed its check on changes. For about 35 chalcogenide glasses and films at room temperature, it gave a median of about 0.75 of the measured value, and 0.6 to 1.15 for eight in ten. Most bulk selenides read about 0.7, as did Ge₂Sb₂Te₅, the best-measured film, while one laboratory's films and two Te-rich glasses mostly read high. It followed the changes among bulk Ge–Ga–Se glasses, but among like tellurides it did worse than assuming none. Other temperatures are unchecked, and many such glasses soften or crystallise below 600 K.", "at_300_k_w_per_m_k": 0.139, "along_x_y_and_z_at_300_k_w_per_m_k": [0.121, 0.144, 0.153], "by_temperature_w_per_m_k": {"100 K": 0.131, "150 K": 0.136, "200 K": 0.138, "250 K": 0.139, "300 K": 0.139, "400 K": 0.14, "500 K": 0.14, "600 K": 0.14}}, "run_times": ["r²SCAN+rVV10 relaxation, perturbation theory and Allen–Feldman sums in our DFT code (100 atoms): 4,297 s on 16 vCPUs (AMD EPYC)."]}